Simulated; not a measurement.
{"formula": "Li4YOsO6", "space_group": "C2", "property": "magnetic ground state among collinear orders", "method": {"name": "r²SCAN", "program": "dft", "known_error": "On insulators without a U in our tests, it told rightly whether a magnet has a net moment or is an antiferromagnet in 124 of 135, missed measured ordered moments by 0.4 μB on average, and gave an order to 9 of 22 that really have none. Its competing phases and elements may have used any of our builds. Put on one zero, their energies agreed within 0.13 meV per atom in nine of ten, but about one magnetic run in fifty ended in another state."}, "notes": ["The moments are spins alone, and a site's is that within a sphere whose radius is about 0.4 of its atom's shortest bond. That holds only a third to three quarters of a 4d or 5d ion's spin.", "A label such as O1 counts that element's sites, in the structure's order.", "The values with spin–orbit coupling rest on a further run, with no atom moved and the spins started along c. All the others leave it out.", "With spin–orbit coupling a gap in r²SCAN is usually too narrow, so it needn't be nearer the real one than the gap without.", "The magnetic orders were compared without spin–orbit coupling, which is strong on Os, and can change which is lowest."], "caution": "Some of these results are doubtful; see the notes after them.", "values": {"magnetic_order": "antiferromagnetic", "kind_of_order_is_decided_in_this_method": true, "net_moment_μB_per_formula_unit": 0.0, "site_moments_μB": {"Os": [1.38, -1.38], "O1": [0.14, -0.14], "O2": [0.12, -0.12], "O3": [0.11, -0.11]}, "with_spin_orbit": {"sizes_of_spin_moments_μB": {"Os": 1.34}}, "without_it_on_the_same_k_points": {"sizes_of_spin_moments_μB": {"Os": 1.38}}, "list_of_orders": [{"order": "the ground state's order (spins opposed in all of the Os–Os pairs at 5.15 Å, none at 5.32 Å and all at 5.44 Å)", "energy_meV_per_magnetic_atom": -6.2}, {"order": "spins opposed in all of the Os–Os pairs at 5.15 Å, all at 5.32 Å and half at 5.44 Å", "energy_meV_per_magnetic_atom": -5.1}, {"order": "spins opposed in all of the Os–Os pairs at 5.15 Å, none at 5.32 Å and none at 5.44 Å", "energy_meV_per_magnetic_atom": -4.8}, {"order": "spins opposed in none of the Os–Os pairs at 5.15 Å, all at 5.32 Å and half at 5.44 Å", "energy_meV_per_magnetic_atom": -3.3}, {"order": "parallel spins", "energy_meV_per_magnetic_atom": 0}]}, "structure": {"cell": {"a": 5.32, "b": 9.48, "c": 5.154, "beta": 107.57}, "sites": [["Li", "2a", 0, 0, 0], ["Li", "2a", 0, 0.2811, 0], ["Li", "2a", 0, 0.6781, 0], ["Li", "2b", 0, 0.8138, 0.5], ["Y", "2b", 0, 0.4793, 0.5], ["Os", "2b", 0, 0.1485, 0.5], ["O", "4c", 0.2128, 0.0003, 0.7351], ["O", "4c", 0.2353, 0.1508, 0.2658], ["O", "4c", 0.2238, 0.2972, 0.7356]], "relaxed_in": "r²SCAN", "starting_structure": "a calculated one from the Open Quantum Materials Database"}, "ground_state": {"method": "r²SCAN", "program": "dft", "energy_above_hull_meV_per_atom": 35}, "notes_on_the_results": {"notes": ["By their coarse meshes of k-points, the list's energies can be several meV off.", "Spins are opposed in all of the Os–Os pairs at 5.15 Å and in none at 5.32 Å.", "This is the lowest state found from seven collinear starts. The list's distances and energies, per Os, are from rougher runs with fewer k-points, on the structure relaxed from parallel spins. With the full k-points, and relaxed only where that promised a gain, this state lies 6.1 meV per Os below parallel spins. Relaxing this order promised next to no gain, so its structure is the one to which the parallel start relaxed. The list leaves out further states, from −2.3 up.", "Without a U, the gap in r²SCAN of a compound with moments on an open d shell can be several times too narrow."]}}